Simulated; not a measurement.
{"formula": "Sc8C2N3", "space_group": "C2/m", "property": "surface energy and work function", "of": {"face": "(1 1 0)", "termination": "2 Sc, with CN at 0.67 Å beneath it as cut"}, "method": {"name": "r²SCAN on a slab", "program": "dft", "known_error": "In our r²SCAN tests, work functions were 0.2 eV too low on average and up to 0.7 (37 faces of 16 crystals), and five elements' mean surface energies within 21% of measurement; compounds' are untested."}, "notes": ["The surface stress is rough: in our test on one face of a metal, it went from 0.8 to 1.9 N/m with the mesh and the thickness.", "The cut breaks 39.8 Sc–Sc (3.02 to 3.48 Å), 5.7 Sc–C (2.31 Å) and 5.7 Sc–N (2.22 Å) bonds per nm², for the two new faces together.", "The slab is bare and stoichiometric. A learned potential (PET-OMat) chose its cut and starting positions, from which r²SCAN relaxed it. A reconstruction may have been missed, and no other thickness was tried."], "values": {"surface_energy_J_per_m2": 1.71, "work_function_eV": 3.16, "tensile_surface_stress_averaged_over_directions_N_per_m": 1.1, "outer_atoms_move_out_from_slab_middle_A": {"Sc": {"least": -0.14, "greatest": 0.03}}}, "structure": {"cell": {"a": 11.286, "b": 6.529, "c": 5.632, "beta": 109.16}, "sites": [["Sc", "4i", 0.117, 0, 0.7409], ["Sc", "4i", 0.3793, 0, 0.28], ["Sc", "8j", 0.1252, 0.2398, 0.2626], ["C", "4i", 0.2517, 0, 0.5038], ["N", "2a", 0, 0, 0], ["N", "4h", 0, 0.2503, 0.5]], "relaxed_in": "r²SCAN", "starting_structure": "a calculated one from the Alexandria database", "slab": {"atoms": 26, "thickness_A": 11.1, "surface_cell": {"a": 5.63, "b": 6.52, "gamma": 73.5}}}, "ground_state": {"method": "r²SCAN", "program": "dft", "energy_above_hull_meV_per_atom": 23, "magnetic_order": "none"}, "run_times": {"this_property": ["The learned potential PET-OMat, first guess at the structure, which DFT may not use (13 atoms): 8 s on 4 vCPUs (Intel Xeon).", "The learned potential PET-OMat, screening and relaxations of candidate slabs, 3 runs (at most 112 atoms): from 50 s (1 face) to 4.8 min (14 faces) on 16 vCPUs, summing to 7.1 min.", "r²SCAN relaxation in a fixed cell (26 atoms, 36 k-points, cell with vacuum, 5 steps): 2.2 min on 4 vCPUs (Intel Xeon 6975P-C).", "r²SCAN relaxation in a fixed cell, 2 runs (cell with vacuum): 45 s (39 atoms, 36 k-points, 7 steps) and 73 s (52 atoms, 24 k-points, 6 steps) on 16 vCPUs (AMD EPYC).", "r²SCAN single point, 2 runs: 2.4 min (13 atoms, 1,215 k-points) and 4.5 min (26 atoms, 81 k-points, cell with vacuum) on 4 vCPUs.", "r²SCAN single point, 4 runs: from 19 s (13 atoms, 1,053 k-points) to 2.0 min (26 atoms, 585 k-points) on 16 vCPUs, summing to 4.2 min.", "r²SCAN relaxation in a fixed cell (26 atoms, 42 k-points, cell with vacuum, 4 steps): 29 s on 16 vCPUs (AMD EPYC).", "r²SCAN single point, 2 runs: 26 s (26 atoms, 90 k-points, cell with vacuum) and 66 s (13 atoms, 1,080 k-points) on 16 vCPUs.", "Together these used 4.7 vCPU-hours.", "These runs were for 4 cuts of its faces together."]}}